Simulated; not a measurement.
{"formula": "Cs2Mg2S3", "space_group": "C2/m", "property": "effective masses", "method": {"name": "r²SCAN+rVV10 without spin–orbit coupling or phonons, as the bare bands' conductivity masses, averaged over each edge's carriers at 300 K", "program": "The DFT code and BoltzTraP2 26.3.1", "known_error": "In our tests against HSE06 with spin–orbit coupling, r²SCAN's mean masses were 8% off for the electrons of 12 semiconductors and 13% off for the holes of nine, which were mostly too light."}, "notes": ["A carrier's mass is the harmonic mean over directions.", "The distance to the next band is the least at one k-point, among the states within 0.1 eV of the edge.", "Coordinates of k are in the reciprocal axes of the conventional cell.", "The remaining notes are on the crystal's structure and ground state.", "The gap in r²SCAN+rVV10 is typically 20 to 30% too narrow, by our tests."], "structure": {"cell": {"a": 13.685, "b": 4.159, "c": 8.591, "beta": 123.27}, "sites": [["Cs", "4i", 0.4294, 0, 0.6446], ["Mg", "4i", 0.1916, 0, 0.0658], ["S", "2a", 0, 0, 0], ["S", "4i", 0.1955, 0, 0.7775]], "relaxed_in": "r²SCAN+rVV10", "starting_structure": "a calculated one from the Alexandria database"}, "values": {"electron_mass_mₑ": 0.35, "electron_masses_by_direction_mₑ": {"at 13° from a": 0.3, "along b": 0.34, "at 13° from the normal to the ab plane": 0.42}, "electron_density_of_states_mass_mₑ": 0.34, "effective_density_of_conduction_states_at_300_K_per_cm3": 5e+18, "conduction_bottom_at": "Γ", "distance_to_the_next_conduction_band_eV": 1.09, "hole_mass_mₑ": 2.5, "hole_masses_by_direction_mₑ": {"along b": 0.9, "at 23° from the normal to the ab plane": 16, "at 2° from [10−1]": 28}, "hole_density_of_states_mass_mₑ": 4.4, "effective_density_of_valence_states_at_300_K_per_cm3": 2.3e+20, "valence_top_at": "zone-boundary point k = (1, 0, −0.5)", "distance_to_the_next_valence_band_eV": 0.35}, "ground_state": {"method": "r²SCAN+rVV10", "program": "dft", "energy_above_hull_meV_per_atom": 22, "magnetic_order": "none"}, "run_times": {"this_property": ["r²SCAN+rVV10 single point with band energies, 2 runs (7 atoms, 48 k-points): 10 s (bands at 5 k-points) and 14 s (bands at 72 k-points) on 4 vCPUs (Intel Xeon).", "r²SCAN+rVV10 single point with band energies, 4 runs (7 atoms, 48 k-points): from 6 s (bands at 289 k-points) to 18 s (bands at 320 k-points) on 16 vCPUs, summing to 40 s.", "BoltzTraP2, band interpolation and Boltzmann transport (7 atoms, 3 bands, 589 irreducible k-points): 30 s on 4 vCPUs (AMD EPYC).", "Together these used 14 vCPU-minutes."]}}